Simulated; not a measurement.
{"formula": "Ti7VN8", "space_group": "Fm-3m", "property": "surface energy and work function", "of": {"face": "(1 1 0)", "terminations": ["Ti4N4, with Ti3VN4 at 1.49 Å beneath it as cut", "Ti3VN4, with Ti4N4 at 1.49 Å beneath it as cut"]}, "method": {"name": "r²SCAN on a slab", "program": "dft", "known_error": "In our r²SCAN tests on four faces of Fe and Ni, work functions were 0.25 to 1.0 eV too low, and Fe's mean surface energy matched measurement; other magnets' are untested."}, "notes": ["The slab was started in the crystal's magnetic order, and no other was tried at the face.", "The surface stress is rough: in our test on one face of a metal, it went from 0.8 to 1.9 N/m with the mesh and the thickness.", "The moments are sizes, for each element's outermost atoms, however deep those lie. Each is within a sphere whose radius is about 0.4 of its atom's shortest bond, so a change in that bond at the face changes the value by that alone.", "The slab's two sides differ, so its energy and stress are their means, and any pair of numbers is in the order of the terminations.", "The slab is bare and stoichiometric. A learned potential (PET-OMat) chose its cut and starting positions, from which r²SCAN relaxed it, with its middle held. A reconstruction may have been missed, and no other thickness was tried.", "The remaining notes are on the crystal's structure and ground state.", "r²SCAN can give a metal moments that are too large, or that the real one lacks, and can choose the wrong order."], "structure": {"cell": {"a": 8.452}, "sites": [["Ti", "4a", 0, 0, 0], ["Ti", "24d", 0, 0.25, 0.25], ["V", "4b", 0.5, 0.5, 0.5], ["N", "8c", 0.25, 0.25, 0.25], ["N", "24e", 0.249, 0, 0]], "relaxed_in": "r²SCAN", "starting_structure": "an ordered model of a disordered alloy, made by putting other elements into a structure from the Materials Project or the Crystallography Open Database and relaxing it with the learned potential PET-OMat", "slab": {"atoms": 64, "thickness_A": 12.0, "surface_cell": {"a": 5.98, "b": 8.45, "gamma": 90.0}}}, "values": {"mean_surface_energy_J_per_m2": 2.94, "work_function_eV": [3.08, 3.19], "mean_tensile_surface_stress_averaged_over_directions_N_per_m": 1.3, "outer_atoms_move_out_from_slab_middle_A": [{"N": -0.02, "Ti": -0.17}, {"Ti": -0.16, "V": -0.21, "N": -0.05}], "moment_within_spheres_of_topmost_atoms_μB": [{"V": 1.23}, {"V": 1.36}], "their_moment_within_spheres_in_the_crystal_μB": [{"V": 1.44}, {"V": 1.44}]}, "ground_state": {"method": "r²SCAN", "program": "dft", "energy_above_hull_meV_per_atom": 5, "magnetic_order": "ferrimagnetic"}, "notes_on_the_results": {"notes": ["The cut breaks 35.6 Ti–Ti (2.99 Å), 27.7 Ti–N (2.10 to 2.11 Å), 11.9 Ti–V (2.99 Å) and 4.0 V–N (2.12 Å) bonds per nm², for the two new faces together."]}, "run_times": {"this_property": ["The learned potential PET-OMat, first guess at the structure, which DFT may not use (16 atoms): 10 s on 4 vCPUs (AMD EPYC).", "The learned potential PET-OMat, screening and relaxations of candidate slabs, 4 runs: from 27 s (at most 96 atoms, 1 face) to 61 s (at most 163 atoms, 1 face) on 16 vCPUs, summing to 3.0 min.", "r²SCAN relaxation in a fixed cell, 3 runs (spin-polarised, cell with vacuum): from 59 s (48 atoms, 49 k-points, 6 steps) to 3.3 min (64 atoms, 35 k-points, 8 steps) on 16 vCPUs (AMD EPYC), summing to 7.5 min.", "r²SCAN single point, 6 runs (spin-polarised): from 44 s to 3.4 min (both of those: 48 atoms, 100 k-points, cell with vacuum) on 16 vCPUs (AMD EPYC), summing to 10 min.", "Together these used 5.6 vCPU-hours.", "These runs were for 3 cuts of its faces together."]}}